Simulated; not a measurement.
{"title": "Dissociative adsorption, on bare monoclinic ZrO₂(-111): InMe₃ dissociates at its bond to Me", "sort": "dissociative adsorption", "process": "Steps of this sort occur in chemical vapour and atomic layer deposition. These molecules and this surface are one of many combinations that were calculated for comparison, and need not be a working process.", "equation": "InMe₃ → InMe₂* + Me*", "notation": "A star marks what is bound to the surface. Me is methyl.", "surface": "bare monoclinic ZrO₂(-111)", "molecules": ["InMe₃, trimethylindium (TMIn)"], "series": [{"series": "on several surfaces: InMe₃ dissociates at its bond to Me", "what_changes": "the surface", "here": "bare monoclinic ZrO₂(-111)"}, {"series": "on bare monoclinic ZrO₂(-111): MMe₃ dissociates at its bond to Me", "what_changes": "the central atom M", "here": "In"}, {"series": "on bare monoclinic ZrO₂(-111): InMe₃ loses one Me after another, the first as it arrives from the gas", "what_changes": "the number of ligands already lost", "here": 0}], "method": {"slab": "The slab was cut from the bulk crystal, with 3 trilayers, of which the lowest is held. Its back is bare and relaxed. The cell has r²SCAN+rVV10's own lattice constants. For this record DFT relaxed all but the 36 held atoms of the slab's 108 (Zr₃₆O₇₂), in a periodic cell of 11.97 by 12.18 Å at 114° (1.33 nm²) that is 25 Å high. Any DFT that went into making the slab beforehand, as for its lattice constants, was done in our DFT code, another plane-wave PAW code.", "dft": "Plane-wave PAW DFT in VASP 6.6.1, with a cutoff of 500 eV, the Γ point alone, Gaussian smearing of 0.01 eV and a dipole correction. Each gas is one molecule in a box, at the same cutoff. The PAW datasets are VASP's C_GW_new, H_GW, In_d, O_GW_new and Zr_sv_GW, whose projectors are applied in real space on slabs. Structures were converged on r²SCAN+rVV10's own forces, to 0.03 eV/Å unless a doubt says otherwise, by our optimiser, in which a learned potential only chooses the next point. Each energy is then a single point from a fresh start, with its total moment held at a whole number. Where a closed shell on a slab had orbitals that polarise easily, or a narrow gap, a start with opposed moments was tried too, and a triplet if that won, if the gap was narrow or, in r²SCAN+rVV10, if one atom had filled and empty levels close together. A molecule with a small gap was tried at other total moments. Other methods began from r²SCAN+rVV10's moments, and on a slab kept an open shell's total. The lowest state is given, and that search can miss a lower one. The values in HSE06-D3(BJ), rev-vdW-DF2 and RPBE are such single points on r²SCAN+rVV10's structures, and not those methods' own minima or saddles. RPBE has no dispersion term, so can put a state that dispersion binds, as it does a large adsorbed molecule, far too high. Short launches in RPBE start each run, seed its spins, and print the charges of r²SCAN+rVV10's orbitals, which they then hold still. Their energies and forces, of which VASP can warn, aren't used.", "search": "Paths were searched with the potential PET-MAD (PET-MAD-S 1.6, learned from r²SCAN without spin), with D3(BJ) added. From 16 choices of reacting atoms it relaxed 220 poses with the bonds half made, tried to climb from 33 of them to saddles, and drove the bonds from 20 other starts, and found 25 paths, repeats included. The choices were of these sorts: with the molecule's In brought to an O atom bonded to two Zr, and its C to a Zr atom bonded to six O, across the bond between those; with the molecule's In brought to an O atom bonded to two Zr, and its C to a Zr atom bonded to six O; with the molecule's In brought to an O atom bonded to three Zr, and its C to a Zr atom bonded to six O, across the bond between those; with the molecule's In brought to an O atom bonded to three Zr, and its C to a Zr atom bonded to six O; with the molecule's In brought to an O atom bonded to four Zr, and its C to a Zr atom bonded to six O; with the molecule's In brought to an O atom bonded to four Zr, and its C to a Zr atom bonded to six O, across the bond between those. A second learned potential made 165 further searches for saddles and relaxed 200 poses of the adsorbed gas. 6 of the lowest paths were then tried in DFT. The record gives one that runs downhill from the gas if there is one, and otherwise the lowest, preferring those without side reactions. Each saddle has a negative curvature in DFT, and was followed down on both sides. A lower path, or another reaction altogether, may exist. Any barrier between the gas and the path's start wasn't searched for in DFT.", "zero_point_terms": "They are harmonic, from the vibrations of 15 atoms at and around the reacting bonds, with all the others held. Each is for r²SCAN+rVV10's own states, and needn't suit a method whose value is between others. None is given for a value whose free molecule isn't wholly among those atoms. DFT's are from central differences of 0.03 Å, which soften the turning of an X–H, so that a free H₂'s or HF's reads up to about 200i cm⁻¹. "}, "known_errors": ["This sort of step missed our check against measurements. Against 2 measured activation energies of water's and methanol's sticking on Si(001), with zero-point terms added, r²SCAN+rVV10 was off by 0.45 eV on average (123% of their mean size), and too low in each. On the same structures the error was 0.27 eV (74%) in HSE06-D3(BJ), 0.33 eV (92%) in rev-vdW-DF2, 0.15 eV (40%) in RPBE. An apparent activation energy of sticking is only a rough measure of the saddle's energy from the gas. No precursor was checked. These checks, and any counts of repeated searches, are from calculations in our DFT code, another code. On our DFT code's structures for 81 cases, VASP's barriers and energies differed from that code's by a mean 0.016 eV in r²SCAN+rVV10 (1.4% of their mean size), by 0.009 eV or less in HSE06-D3(BJ) and RPBE (under 1%), and by 0.031 eV in rev-vdW-DF2 (3%). In the 38 quickest of 64 cases that were repeated whole, r²SCAN+rVV10's values differed by a median 0.013 eV (1%). But three of those searches ended with another path or site, and had values up to fourfold, or 1.5 eV, apart.", "In 97 random steps of this kind, searched with one potential, a second search with twice the tries found a path more than 0.1 eV lower, or one with no barrier, in 16, where barriers averaged 0.9 eV. Three slower ones hadn't ended, and neither search can find a mechanism that wasn't among its routes.", "In our DFT code, a finer k-mesh moved barriers and reaction energies by under 0.01 eV on average (under 1%), and by 0.17 eV at most.", "Energies are electronic ones, extrapolated to no smearing, with no zero-point, thermal or entropy terms and no spin–orbit coupling. They hold for this slab and coverage, and the slab's size wasn't varied for this case."], "doubts": ["Some of these results are doubtful; see the notes after them."], "reacting_bonds": {"site_and_mechanism": "with the molecule's In brought to an O atom bonded to two Zr, and its C to a Zr atom bonded to six O, across the bond between those", "bonds_to_form": ["In109–O107", "C110–Zr97"], "bonds_to_break": ["In109–C110"], "bonds_free_to_break_or_stay": ["O107–Zr97"]}, "outcome": "One saddle was found on the path.", "values": [{"quantity": "barrier", "definition": "The energy of the saddle less that of the adsorbed complex. The path itself starts 0.05 eV above the latter, and no barrier between those two was calculated.", "eV": {"r²SCAN+rVV10": 0.36, "HSE06-D3(BJ)": 0.31, "rev-vdW-DF2": 0.29, "RPBE": 0.2}}, {"quantity": "saddle's energy from the gas", "definition": "The energy of the saddle less that of the reactants apart. It's negative where the saddle lies below the gas's level.", "eV": {"r²SCAN+rVV10": -1.13, "HSE06-D3(BJ)": -1.31, "rev-vdW-DF2": -0.89, "RPBE": 0.2}, "agreement": "The slab's 3 methods with dispersion agree on the sign, and span 0.42 eV, or 37% of r²SCAN+rVV10's value. RPBE, without dispersion, has the opposite sign to r²SCAN+rVV10."}, {"quantity": "reverse barrier", "definition": "The energy of the saddle less that of the path's end.", "eV": {"r²SCAN+rVV10": 0.13, "HSE06-D3(BJ)": 0.13, "rev-vdW-DF2": 0.1, "RPBE": 0.03}}, {"quantity": "adsorption energy", "definition": "The energy of the adsorbed complex less that of the reactants apart. It's negative where the gas binds, before it reacts. Only places near the reacting sites were searched.", "eV": {"r²SCAN+rVV10": -1.49, "HSE06-D3(BJ)": -1.62, "rev-vdW-DF2": -1.18, "RPBE": 0.0}, "agreement": "The slab's 3 methods with dispersion agree on the sign, and span 0.44 eV, or 30% of r²SCAN+rVV10's value."}, {"quantity": "reaction energy", "definition": "The energy of the path's end less that of the reactants apart. It's negative where the step releases energy. The product is the minimum in which this path ends, and may not be the lowest.", "eV": {"r²SCAN+rVV10": -1.26, "HSE06-D3(BJ)": -1.44, "rev-vdW-DF2": -1.0, "RPBE": 0.17}, "agreement": "The slab's 3 methods with dispersion agree on the sign, and span 0.44 eV, or 35% of r²SCAN+rVV10's value. RPBE, without dispersion, has the opposite sign to r²SCAN+rVV10."}, {"quantity": "reaction energy to the lowest product found", "definition": "The same equation's energy, to the lowest product of a separate search over sites and conformers, which a learned potential proposed and DFT relaxed. No path to that product was calculated. This case's series take this value. Its route or site, before it relaxed: with the molecule's In brought to an O atom bonded to two Zr, and its C to a Zr atom bonded to six O, across the bond between those. In it Zr97 is bonded to O73, O100, O107, O76, O103 and C114; O107 is bonded to Zr97, Zr83 and In109; In109 is bonded to C110, C118, O107 and O94; C114 is bonded to H116, H115, H117, Zr90 and Zr97. It's the lower of the two in r²SCAN+rVV10, but in RPBE the product of the plain reaction energy lies lower.", "eV": {"r²SCAN+rVV10": -1.33, "HSE06-D3(BJ)": -1.43, "rev-vdW-DF2": -1.04, "RPBE": 0.46}, "agreement": "The slab's 3 methods with dispersion agree on the sign, and span 0.39 eV, or 29% of r²SCAN+rVV10's value. RPBE, without dispersion, has the opposite sign to r²SCAN+rVV10."}], "notes": ["No rate is given, since the barrier or the vibrations that were calculated don't support one.", "HSE06-D3(BJ)'s exact exchange is on VASP's coarser grid (PRECFOCK = Fast). "], "states": {"about": "All of these are r²SCAN+rVV10's, unless a key names another method. An atom's number is its place in the cell, and a bonded neighbour is any atom within about 1.3 times the sum of the covalent radii, which at a saddle can be a mere contact. Energies count from the surface before the step, with any arriving gas far away. An imaginary wavenumber is from DFT's curvature along a direction that the optimiser's model gave, so its size is roughly a lower limit. Stiff vibrations are the harmonic ones above 1300 cm⁻¹, of the atoms around the reacting bonds alone. A slab's gap and edges are those of the whole thin slab at its k-points, surface states and underside included, so they aren't the material's own. Where a molecule has no bound empty level, its LUMO is a state of its box. The dipole is the whole cell's, and is positive where its positive end is on top. Bader's charges are from VASP's smooth valence density, in basins that critic2 found, and in tests lay up to 0.23 e from those of our DFT code (about 6% of Si's, and 10% of H's). ", "in_order": [{"state": "the surface before the step", "is": "a minimum", "lengths_Å": {"O107–Zr97": 1.98}, "bonded_neighbours_Å": {"Zr97": "O107 1.98, O73 2.00, O94 2.13, O76 2.26, O103 2.27, O100 2.28", "O107": "Zr83 1.98, Zr97 1.98"}, "bader_charges_e": {"Zr97": 2.64, "O107": -1.21}, "gap_eV": {"r²SCAN+rVV10": 4.16, "HSE06-D3(BJ)": 5.25}, "band_edges_from_the_vacuum_eV": {"r²SCAN+rVV10": {"highest_filled": -6.88, "lowest_empty": -2.72}, "HSE06-D3(BJ)": {"highest_filled": -7.57, "lowest_empty": -2.32}}, "dipole_e_Å": 0.0}, {"state": "the arriving gas", "is": "a molecule of InC₃H₉", "lengths_Å": {"In109–C110": 2.17}, "stiff_vibrations_per_cm": [1442, 1448, 3023, 3103, 3124], "bonded_neighbours_Å": {"In109": "C110 2.17, C114 2.17, C118 2.17", "C110": "H113 1.09, H112 1.09, H111 1.09, In109 2.17"}, "bader_charges_e": {"In109": 1.19, "C110": -0.32}, "homo_lumo_gap_eV": {"r²SCAN+rVV10": 4.72, "HSE06-D3(BJ)": 5.37}}, {"state": "the adsorbed complex", "is": "a minimum off the path, the lowest that was found with the gas whole, which may lie at another site", "energy_eV": -1.49, "lengths_Å": {"In109–C110": 2.25, "In109–O106": 2.2, "In109–Zr99": 3.33}, "stiff_vibrations_per_cm": [1420, 1450, 2980, 3039, 3101], "bonded_neighbours_Å": {"Zr99": "O75 2.04, O106 2.07, O96 2.12, O78 2.24, O105 2.24, O102 2.27, C110 2.83", "O106": "Zr82 2.02, Zr99 2.07, In109 2.20", "In109": "C114 2.16, C118 2.20, C110 2.25, O106 2.20", "C110": "H113 1.09, H111 1.10, H112 1.10, In109 2.25, Zr99 2.83"}, "bader_charges_e": {"Zr99": 2.66, "O106": -1.28, "In109": 1.34, "C110": -0.43, "sum over the atoms from the gas": -0.01}, "gap_eV": {"r²SCAN+rVV10": 3.32, "HSE06-D3(BJ)": 4.22}, "dipole_e_Å": -0.04, "other_bonds_since_the_reactants": "Zr99–C110 and O106–In109 formed"}, {"state": "the path's start", "is": "a minimum", "energy_eV": -1.44, "lengths_Å": {"In109–O107": 2.19, "C110–Zr97": 2.85, "In109–C110": 2.26, "O107–Zr97": 2.07}}, {"state": "the saddle", "is": "a saddle", "energy_eV": -1.13, "lengths_Å": {"In109–O107": 2.07, "C110–Zr97": 2.31, "In109–C110": 3.02, "O107–Zr97": 2.14}, "angles_deg": {"C110–In109–O107": 64, "Zr97–O107–In109": 127, "In109–C110–Zr97": 89, "O107–Zr97–C110": 79}, "stiff_vibrations_per_cm": [1423, 1443, 2933, 3012, 3028], "bonded_neighbours_Å": {"Zr97": "O94 2.11, O107 2.14, O73 2.20, O103 2.22, O76 2.25, O100 2.37, C110 2.31", "O107": "Zr83 2.01, Zr97 2.14, In109 2.07", "In109": "O107 2.07, C114 2.14, C118 2.14", "C110": "H113 1.10, H112 1.10, H111 1.10, Zr97 2.31"}, "bader_charges_e": {"Zr97": 2.62, "O107": -1.29, "In109": 1.38, "C110": -0.4, "sum over the atoms from the gas": 0.13}, "gap_eV": {"r²SCAN+rVV10": 3.18, "HSE06-D3(BJ)": 4.13}, "dipole_e_Å": 0.29}, {"state": "the path's end", "is": "a minimum", "energy_eV": -1.26, "lengths_Å": {"In109–O107": 2.14, "C110–Zr97": 2.27, "In109–C110": 3.9, "O107–Zr97": 2.15}, "stiff_vibrations_per_cm": [1410, 1418, 2958, 3032, 3072], "bonded_neighbours_Å": {"Zr97": "O94 2.12, O107 2.15, O103 2.22, O73 2.23, O76 2.28, O100 2.39, C110 2.27", "O107": "Zr83 2.01, Zr97 2.15, In109 2.14", "In109": "O107 2.14, O104 2.35, C114 2.15, C118 2.15", "C110": "H112 1.10, H113 1.10, H111 1.10, Zr97 2.27"}, "bader_charges_e": {"Zr97": 2.6, "O107": -1.28, "In109": 1.4, "C110": -0.35, "sum over the atoms from the gas": 0.14}, "gap_eV": {"r²SCAN+rVV10": 2.83, "HSE06-D3(BJ)": 3.77}, "dipole_e_Å": 0.05, "other_bonds_since_the_reactants": "O104–In109 formed"}]}, "structures": {"about": "Positions in Å of the reacting groups and the atoms that hold them, with the vacuum along +z. The slab is periodic in its plane, so two bonded atoms may be printed a cell apart. The minima and saddles are r²SCAN+rVV10's.", "the path's start": "O73 0.38 10.12 12.36; O76 -2.38 11.04 12.68; Zr83 2.13 9.21 13.32; O94 0.74 12.61 13.78; Zr97 -0.56 10.98 13.97; O100 -1.74 9.02 14.27; O103 -1.68 12.90 14.32; O104 3.99 9.15 14.36; O107 1.11 10.10 14.81; In109 1.11 10.96 16.83; C110 -1.13 11.24 16.74; H111 -1.47 12.28 16.76; H112 -1.37 10.79 17.72; H113 -1.80 10.68 16.07; C114 2.26 12.80 16.55; H115 1.66 13.58 16.08; H116 3.15 12.58 15.94; H117 2.66 13.21 17.48; C118 1.73 9.29 18.06; H119 1.65 9.51 19.12; H120 1.10 8.42 17.84; H121 2.77 9.03 17.84", "the saddle": "O73 0.38 10.03 12.37; O76 -2.40 11.05 12.72; Zr83 2.12 9.19 13.26; O94 0.75 12.64 13.88; Zr97 -0.60 11.02 14.07; O100 -1.76 8.97 14.24; O103 -1.69 12.93 14.34; O104 3.96 9.16 14.42; O107 1.21 10.12 14.79; In109 1.84 10.03 16.76; C110 -1.03 10.90 16.34; H111 -0.48 11.69 16.89; H112 -0.80 9.92 16.78; H113 -2.08 11.08 16.58; C114 2.56 12.00 17.21; H115 1.88 12.70 16.72; H116 3.56 12.12 16.79; H117 2.58 12.21 18.27; C118 1.66 7.98 17.34; H119 1.65 7.84 18.42; H120 0.74 7.59 16.90; H121 2.51 7.43 16.92", "the path's end": "O73 0.37 10.01 12.37; O76 -2.40 11.04 12.73; Zr83 2.07 9.20 13.23; O94 0.76 12.63 13.89; Zr97 -0.59 11.02 14.12; O100 -1.76 8.95 14.22; O103 -1.69 12.94 14.34; O104 3.92 9.20 14.52; O107 1.22 10.10 14.82; In109 2.60 9.68 16.40; C110 -1.12 10.86 16.31; H111 -0.57 11.65 16.85; H112 -0.85 9.89 16.74; H113 -2.19 11.04 16.52; C114 3.22 11.60 17.13; H115 2.48 12.34 16.77; H116 4.20 11.89 16.75; H117 3.23 11.62 18.22; C118 2.23 7.65 16.99; H119 2.13 7.53 18.07; H120 1.30 7.33 16.52; H121 3.04 6.99 16.65"}, "notes_on_the_results": {"doubts": ["At the saddle none of the step's own bonds is clearly forming or breaking: each is either well beyond a bond's length or little changed by the unstable mode, in which H120 moves most. So it's either a very loose saddle or that of another motion on the way, such as a group's turning. Values that rest on it are this path's, and a better path may lie lower."]}, "run_times": ["search for the step's paths with the learned potential PET-MAD and D3(BJ) (121 atoms): 6,159 s on 16 vCPUs (AMD EPYC).", "first guesses at the step's saddles with the learned potential PET-MAD and D3(BJ) (121 atoms): 319 s on 16 vCPUs (Intel Xeon).", "searches for saddles and their ends with a learned potential, and not DFT, 3 runs (121 atoms): 23 to 201 s each on one shared H100.", "turning groups about their bonds, with no energies: 2 s on 4 vCPUs (AMD EPYC).", "relaxations with a learned potential, and not DFT, 2 runs (121 atoms): 47 to 51 s each on one shared H100.", "checks of the proposed structures with the learned potential PET-MAD and D3(BJ), 2 runs (121 atoms): 23 to 210 s each on 8 vCPUs (AMD EPYC, Intel Xeon).", "r²SCAN+rVV10 relaxation in VASP, with the learned potential PET-MAD choosing the steps, 9 runs (108 to 121 atoms): 427 to 1,745 s each on 32 vCPUs (AMD EPYC, Intel Xeon).", "r²SCAN+rVV10 single point in VASP, after a rough start in RPBE, 12 runs (108 to 121 atoms): 233 to 589 s each on 32 vCPUs (AMD EPYC, Intel Xeon).", "r²SCAN+rVV10 relaxation of a molecule in VASP, with the learned potential PET-MAD choosing the steps (13 atoms): 1,842 s on 8 vCPUs (AMD EPYC).", "r²SCAN+rVV10 single point of a molecule in VASP, after a rough start in RPBE (13 atoms): 201 s on 8 vCPUs (AMD EPYC).", "r²SCAN+rVV10 search for saddles and their ends in VASP, with the learned potential PET-MAD choosing the steps (121 atoms): 22,373 s on 32 vCPUs (AMD EPYC).", "search for the lowest product with the learned potential PET-MAD and D3(BJ) (121 atoms): 726 s on 16 vCPUs (AMD EPYC).", "rev-vdW-DF2 single point in VASP, after a rough start in RPBE, 5 runs (108 to 121 atoms): 208 to 394 s each on 16 vCPUs (AMD EPYC, Intel Xeon).", "RPBE single point in VASP, after a rough start in RPBE, 5 runs (108 to 121 atoms): 197 to 390 s each on 16 vCPUs (AMD EPYC, Intel Xeon).", "HSE06-D3(BJ) single point in VASP, after a rough start in RPBE, 5 runs (108 to 121 atoms): 792 to 1,089 s each on 32 vCPUs (AMD EPYC, Intel Xeon).", "rev-vdW-DF2 single point of a molecule in VASP, after a rough start in RPBE (13 atoms): 94 s on 8 vCPUs (Intel Xeon).", "RPBE single point of a molecule in VASP, after a rough start in RPBE (13 atoms): 39 s on 8 vCPUs (AMD EPYC).", "HSE06-D3(BJ) single point of a molecule in VASP, after a rough start in RPBE (13 atoms): 58 s on 8 vCPUs (Intel Xeon).", "r²SCAN+rVV10 force constants by finite differences in VASP, 4 runs (108 to 121 atoms): 7,836 to 12,093 s each on 32 vCPUs (AMD EPYC, Intel Xeon).", "r²SCAN+rVV10 force constants by finite differences in VASP (13 atoms): 2,768 s on 8 vCPUs (AMD EPYC)."]}